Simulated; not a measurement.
{"formula": "RbKNa2Br4", "space_group": "P2/m", "property": "band gap", "method": {"name": "HSE06, without phonons or spin–orbit coupling, but for the values that name the coupling", "program": "dft"}, "notes": ["The change that spin–orbit coupling makes to the gap is from HSE06 made self-consistent with it."], "values": {"band_gap_eV": 5.43, "gap_type": "direct", "valence_top_at": "Γ", "conduction_bottom_at": "Γ", "least_direct_gap_eV": 5.43, "band_gap_with_spin_orbit_eV": 5.26, "least_direct_gap_with_spin_orbit_eV": 5.26}, "structure": {"cell": {"a": 7.656, "b": 4.412, "c": 7.822, "beta": 108.99}, "sites": [["Rb", "1a", 0, 0, 0], ["K", "1e", 0.5, 0.5, 0], ["Na", "1f", 0, 0.5, 0.5], ["Na", "1g", 0.5, 0, 0.5], ["Br", "2m", 0.2457, 0, 0.7198], ["Br", "2n", 0.2674, 0.5, 0.2851]], "relaxed_in": "r²SCAN+rVV10", "starting_structure": "a calculated one from the Alexandria database"}, "ground_state": {"method": "r²SCAN+rVV10", "program": "dft", "energy_above_hull_meV_per_atom": 24, "band_gap_eV": 4.83, "magnetic_order": "none"}, "notes_on_the_results": {"on_the_method": {"known_error": "In our tests on ten ionic halides to which it gave 4 to 6 eV, HSE06 was 1.1 to 2.6 eV narrower than the measured band gap."}}, "run_times": {"this_property": ["HSE06 single point with band energies (8 atoms, 30 k-points, bands at 6 k-points): 8 s on 16 vCPUs (AMD EPYC).", "r²SCAN+SOC single point with band energies (8 atoms, 32 k-points, with a search for the band edges over many further k-points): 5 s on 16 vCPUs (AMD EPYC).", "HSE06+SOC single point (8 atoms, 30 k-points): 42 s on 16 vCPUs (Intel Xeon).", "r²SCAN single point, 2 runs (8 atoms): 5 s (36 k-points) and 10 s (144 k-points) on 4 vCPUs (Intel Xeon).", "r²SCAN single point with band energies, 2 runs (8 atoms, 36 k-points): 4 s (bands at 5 k-points) and 9 s (bands at 108 k-points) on 4 vCPUs (Intel Xeon).", "Together these used 17 vCPU-minutes."]}}